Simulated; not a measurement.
{"material": "amorphous Ta₇₀Si₃₀ oxide", "family": "amorphous high-κ oxides", "design": {"base": "Ta", "second": "Si", "second_percent": 30, "third": null, "third_percent": 0, "fourth": null, "fourth_percent": 0, "nitrogen": 0}, "nominal_atomic_percent": {"O": 70.15, "Si": 8.96, "Ta": 20.9}, "method": "One cell of this glass, which learned potentials quenched from the melt and DFT then relaxed. One cell's values scatter about the glass's. Springs kept the hot anions from pairing. So fast a quench leaves more disorder than a real glass has, and the composition may really crystallise or unmix. VASP then calculated the cells in r²SCAN+rVV10 at one k-point, without spin. A cell counts as relaxed if no force is over 0.15 eV/Å. A learned potential proposes how the ions follow a strain or a field, and directions in which it slides are pinned. That can leave one cell's modulus a fifth too high. The moduli are Voigt's averages, an upper bound. Neighbours are counted within 1.32 times the cation's usual distance to its three nearest anions, and their means are over the cations. The mean bond length averages each kind of bond's median. The formation energy is from the elements' crystals and molecules, whose runs had their own cutoff and k-meshes, with no correction. The electrons' responses are plain r²SCAN's. The spectrum is of independent electrons on a finer mesh, with the empty bands raised by HSE06's shift. Tauc's line is fitted where α is 30,000 to 200,000 per cm, and no gap is given where it ends well below the cells' lowest transitions. The index is at 633 nm, from ε∞ in a finite field, with that spectrum's dispersion.", "check_against_measurements": {"summary": "Against measurements on dense films and bulk glasses of oxides and oxynitrides, this method's mean error, and its root-mean-square error in a change, were: density 1% low and 5% (45 cases); Young's modulus 18% low and 21% (29 cases); index 1% high and 3% (34 cases); dielectric constant κ 3% low and 37% (76 cases); Tauc gap 13% low and 23% (31 cases, and 1 with no value). Over amorphous materials of all sorts, they were 1% high and 2% for 50 bond lengths, and 1% high and 13% for 53 coordination numbers. No formation energy or thermal conductivity was compared.", "properties": {"density": {"bar": "met", "least_change_taken_as_resolved": "12%"}, "Young's modulus": {"bar": "missed, with an error in a change of 21% (23% among films), against a bar of 11% and 64% for predicting no change", "least_change_taken_as_resolved": "26%"}, "refractive index": {"bar": "missed, with an error in a change of 4.1% among films, against a bar of 3.5% and 19% for predicting no change", "least_change_taken_as_resolved": "7%"}, "dielectric constant κ": {"bar": "missed, with an error in a change of 37% (45% among films), against a bar of 15% and 90% for predicting no change", "least_change_taken_as_resolved": "57%"}, "Tauc gap": {"bar": "missed, with an error in a change of 23%, against a bar of 9% and 39% for predicting no change", "least_change_taken_as_resolved": "26%"}, "mean bond length": {"bar": "missed, with an error in a change of 2.7% among films, against a bar of 2% and 22% for predicting no change", "least_change_taken_as_resolved": "4%"}, "mean coordination number": {"bar": "missed, with an error in a change of 13% (15% among films), against a bar of 10% and 69% for predicting no change", "least_change_taken_as_resolved": "17%"}}}, "atoms_in_the_cell": {"O": 73, "Si": 9, "Ta": 22}, "density_g_per_cm3": 5.967, "youngs_modulus_gpa": 94.291, "mean_coordination": 4.968, "mean_bond_length_angstrom": 1.859, "formation_energy_ev_per_atom": -3.015, "static_dielectric_constant": 13.293, "refractive_index": 1.926, "tauc_gap_ev": 4.948, "bulk_modulus_gpa": 66.58, "shear_modulus_gpa": 37.3, "electronic_dielectric_constant": 3.579, "hse06_gap_between_levels_at_gamma_ev": 4.891, "failures": [], "structure_from_the_learned_potential": {"cubic_cell_side_angstrom": 11.469, "positions_angstrom": {"O": [[4.996, 2.119, 11.18], [7.914, 1.354, 6.514], [3.713, 9.471, 7.098], [6.02, 3.535, 6.625], [4.436, 0.29, 3.168], [10.301, 4.653, 3.967], [4.199, 7.955, 4.907], [9.882, 4.816, 1.38], [1.856, 0.833, 4.074], [6.493, 9.751, 2.914], [6.473, 2.095, 4.328], [0.788, 4.221, 8.915], [8.861, 1.774, 0.561], [5.404, 4.455, 3.899], [8.882, 10.729, 11.199], [2.191, 11.451, 1.24], [1.154, 9.751, 10.484], [11.428, 6.021, 11.067], [2.56, 9.992, 4.828], [7.807, 6.666, 7.54], [5.483, 10.356, 8.865], [0.621, 3.131, 5.208], [0.519, 7.655, 8.749], [0.045, 5.72, 6.517], [4.776, 7.581, 0.461], [2.976, 3.204, 3.778], [6.111, 7.253, 2.936], [8.644, 6.483, 2.967], [4.117, 1.724, 5.824], [9.467, 9.068, 2.527], [11.45, 7.676, 4.268], [5.652, 3.168, 1.963], [10.277, 3.713, 10.506], [9.901, 7.951, 6.811], [3.602, 5.834, 2.948], [8.073, 8.847, 9.093], [3.537, 5.699, 8.748], [8.73, 4.419, 5.982], [7.95, 8.348, 4.988], [0.431, 9.634, 6.464], [2.48, 7.107, 10.749], [8.24, 11.37, 4.305], [7.568, 4.321, 8.725], [7.958, 3.931, 3.003], [0.751, 8.125, 1.297], [6.101, 6.04, 5.688], [8.78, 5.848, 10.646], [5.878, 11.402, 5.509], [6.817, 0.939, 1.997], [4.3, 4.83, 11.341], [8.62, 10.349, 6.778], [6.242, 6.098, 10.09], [10.217, 8.31, 10.996], [7.198, 3.86, 11.287], [10.497, 2.999, 7.36], [11.166, 0.406, 0.211], [3.212, 3.032, 9.707], [2.7, 3.732, 6.675], [10.403, 0.39, 5.555], [7.333, 8.484, 0.836], [2.952, 3.13, 1.037], [5.381, 1.39, 8.303], [3.736, 9.351, 2.32], [0.917, 1.455, 9.613], [4.634, 8.006, 9.11], [0.552, 10.343, 3.415], [1.52, 0.86, 6.539], [9.738, 1.24, 9.616], [5.248, 10.455, 0.104], [6.903, 0.829, 10.553], [6.188, 8.701, 6.995], [3.244, 0.258, 10.174], [2.068, 7.637, 6.216]], "Si": [[8.79, 0.164, 5.827], [9.668, 0.69, 11.151], [7.434, 5.021, 10.182], [10.112, 5.127, 11.282], [3.101, 8.781, 5.775], [5.005, 9.095, 7.989], [9.217, 4.97, 2.833], [3.869, 3.283, 11.162], [6.509, 3.377, 3.374]], "Ta": [[2.826, 10.936, 2.957], [7.896, 8.209, 3.204], [7.279, 4.98, 6.931], [6.435, 0.108, 3.71], [2.537, 4.211, 8.43], [4.393, 6.6, 10.338], [0.662, 11.105, 5.392], [8.546, 8.95, 10.886], [0.263, 7.657, 6.916], [10.72, 4.215, 5.8], [2.383, 2.219, 5.423], [0.755, 7.746, 10.787], [8.096, 8.538, 7.132], [10.973, 2.624, 9.131], [5.956, 1.651, 6.519], [11.304, 8.711, 2.832], [6.968, 2.068, 0.478], [5.354, 9.117, 1.308], [3.873, 4.039, 2.482], [5.12, 0.37, 9.918], [5.055, 6.462, 4.211], [1.458, 0.033, 10.925]]}}, "structure_relaxed_by_dft": {"cubic_cell_side_angstrom": 11.455, "positions_angstrom": {"O": [[5.007, 2.113, 11.153], [7.908, 1.376, 6.511], [3.688, 9.458, 7.117], [5.986, 3.544, 6.64], [4.438, 0.291, 3.169], [10.295, 4.658, 3.949], [4.214, 7.984, 4.905], [9.87, 4.823, 1.367], [1.839, 0.844, 4.045], [6.484, 9.749, 2.929], [6.437, 2.103, 4.332], [0.784, 4.198, 8.887], [8.861, 1.774, 0.575], [5.412, 4.49, 3.829], [8.863, 10.708, 11.195], [2.185, 11.422, 1.242], [1.165, 9.73, 10.473], [11.416, 6.014, 11.036], [2.56, 10.002, 4.836], [7.815, 6.656, 7.52], [5.494, 10.339, 8.852], [0.635, 3.14, 5.188], [0.534, 7.647, 8.742], [0.044, 5.708, 6.518], [4.778, 7.555, 0.483], [3.016, 3.202, 3.73], [6.083, 7.28, 2.916], [8.607, 6.459, 2.968], [4.122, 1.716, 5.807], [9.462, 9.06, 2.533], [11.424, 7.661, 4.312], [5.64, 3.143, 1.941], [10.261, 3.702, 10.485], [9.89, 7.952, 6.815], [3.578, 5.853, 2.948], [8.052, 8.84, 9.082], [3.529, 5.69, 8.757], [8.704, 4.398, 5.944], [7.939, 8.341, 4.992], [0.44, 9.634, 6.475], [2.484, 7.094, 10.76], [8.236, 11.369, 4.301], [7.58, 4.31, 8.707], [7.956, 3.892, 2.973], [0.737, 8.099, 1.301], [6.084, 6.035, 5.671], [8.769, 5.854, 10.622], [5.881, 11.377, 5.53], [6.828, 0.941, 2.011], [4.265, 4.808, 11.413], [8.613, 10.347, 6.77], [6.207, 6.055, 10.079], [10.213, 8.307, 10.974], [7.205, 3.867, 11.288], [10.469, 2.984, 7.327], [11.153, 0.398, 0.214], [3.21, 3.025, 9.684], [2.726, 3.73, 6.641], [10.399, 0.413, 5.552], [7.33, 8.472, 0.862], [2.921, 3.061, 1.025], [5.376, 1.388, 8.304], [3.731, 9.323, 2.338], [0.913, 1.451, 9.596], [4.629, 8.001, 9.123], [0.551, 10.314, 3.428], [1.537, 0.89, 6.522], [9.717, 1.228, 9.599], [5.248, 10.434, 0.111], [6.913, 0.822, 10.546], [6.163, 8.664, 6.985], [3.25, 0.271, 10.175], [2.07, 7.619, 6.192]], "Si": [[8.787, 0.185, 5.824], [9.652, 0.683, 11.139], [7.429, 5.01, 10.164], [10.1, 5.12, 11.252], [3.1, 8.781, 5.774], [4.994, 9.081, 7.987], [9.199, 4.953, 2.818], [3.847, 3.254, 11.15], [6.494, 3.371, 3.354]], "Ta": [[2.823, 10.917, 2.96], [7.883, 8.201, 3.199], [7.262, 4.974, 6.911], [6.42, 0.113, 3.722], [2.538, 4.202, 8.401], [4.368, 6.592, 10.34], [0.675, 11.108, 5.391], [8.531, 8.927, 10.876], [0.266, 7.655, 6.899], [10.7, 4.214, 5.781], [2.396, 2.243, 5.368], [0.752, 7.747, 10.771], [8.077, 8.537, 7.119], [10.949, 2.615, 9.101], [5.944, 1.653, 6.524], [11.296, 8.678, 2.853], [6.964, 2.071, 0.489], [5.357, 9.093, 1.33], [3.869, 4.07, 2.406], [5.13, 0.354, 9.924], [5.03, 6.471, 4.196], [1.459, 0.034, 10.913]]}}, "run_times": ["melt and quench on the learned potential PET-MAD-S 1.6 (with VASP's single points, to correct its pressure), 6 runs (97 to 104 atoms): 3,472 to 9,896 s each on 4 vCPUs (AMD EPYC, Intel Xeon).", "r²SCAN+rVV10 relaxation in VASP, 6 runs (97 to 104 atoms): 358 to 1,567 s each on 16 vCPUs (AMD EPYC, Intel Xeon).", "r²SCAN response to a field in VASP, 4 runs (97 to 104 atoms): 1,051 to 2,190 s each on 16 vCPUs (AMD EPYC, Intel Xeon).", "r²SCAN+rVV10 force constants in VASP, 4 runs (97 to 104 atoms): 656 to 841 s each on 16 vCPUs (AMD EPYC, Intel Xeon).", "r²SCAN+rVV10 elastic constants in VASP, 6 runs (97 to 104 atoms): 760 to 1,418 s each on 16 vCPUs (AMD EPYC, Intel Xeon).", "HSE06 levels in VASP, 4 runs (97 to 104 atoms): 183 to 288 s each on 16 vCPUs (AMD EPYC, Intel Xeon).", "r²SCAN optical spectrum in VASP, 4 runs (97 to 104 atoms): 427 to 1,349 s each on 16 vCPUs (AMD EPYC, Intel Xeon)."]}